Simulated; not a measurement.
{"formula": "Rh8Zn5B4", "space_group": "Cmmm", "property": "vacancy", "of": {"defect": "Zn vacancy", "site": ["Zn", "4h", 0.1466, 0, 0.5], "charge": 0}, "method": {"name": "r²SCAN supercell, relaxed in a fixed cell", "program": "dft", "known_error": "In 25 pure metals the vacancy's energy was 0.3 eV from the measured one on average and up to 1.1 eV off; no alloy or metallic compound was checked, and of magnetic compounds only two oxides, whose O vacancies were 0.3 and 0.9 eV too high."}, "notes": ["It is in a supercell of 68 atoms that repeats every 9.9 Å.", "In the compound the chemical potential of Zn is at most its element's, and wherever it is lower, the vacancy costs less by as much.", "An element's sites are numbered in the order in which the structure lists them."], "structure": {"cell": {"a": 8.422, "b": 16.947, "c": 2.838}, "sites": [["Rh", "4e", 0.25, 0.25, 0], ["Rh", "4i", 0, 0.1219, 0], ["Rh", "8p", 0.1736, 0.4072, 0], ["Zn", "2c", 0.5, 0, 0.5], ["Zn", "4h", 0.1466, 0, 0.5], ["Zn", "4j", 0, 0.304, 0.5], ["B", "8q", 0.1879, 0.155, 0.5]], "relaxed_in": "r²SCAN", "starting_structure": "a calculated one from the Materials Project"}, "values": {"formation_energy_with_its_atom_put_in_its_element_eV": 1.44, "the_same_with_no_atom_moved_eV": 1.71, "element_as": "hcp Zn (space group P6_3/mmc)", "change_of_net_moment_muB": 0.0}, "ground_state": {"method": "r²SCAN", "program": "dft", "energy_above_hull_meV_per_atom": 5, "magnetic_order": "none"}, "notes_on_the_results": {"notes": ["Of the sites that DFT relaxed, the cheapest is Zn2.", "Relaxing moves the nearest atoms: 3 Zn by 0.11 to 0.33 Å inwards; 8 Rh by 0.02 Å outwards on average; 2 B by 0.04 Å inwards.", "A learned potential (PET-OMat) gave DFT its first guesses, and found no other low minimum by pushing the atoms around this vacancy. From the undistorted crystal, DFT reached the same energy. Also relaxed: Zn3, 0.21 eV higher (its largest move is Zn's 0.10 Å); Zn1, 0.35 eV higher (its largest move is B's 0.05 Å). That comparison is only on the relaxation's coarser k-points."]}, "run_times": {"this_property": ["The learned potential PET-OMat, relaxations of a supercell with a vacancy (67 atoms, 3 defect positions): 36 s on 16 vCPUs (AMD EPYC).", "r²SCAN relaxation in a fixed cell, 5 runs (3×3×3 k-mesh): from 47 s (68 atoms, 4 steps) to 60 s (67 atoms, 4 steps) on 16 vCPUs (AMD EPYC), summing to 4.6 min.", "r²SCAN single point, 13 runs: from 28 s (67 atoms, 3×3×3 k-mesh) to 2.7 min (67 atoms, 192 k-points) on 16 vCPUs (AMD EPYC), summing to 15 min.", "r²SCAN single point (17 atoms, 108 k-points): 19 s on 4 vCPUs (AMD EPYC).", "Together these used 5.5 vCPU-hours.", "Its runs, timed or not, include those on the perfect crystal, but not any shared ones behind its element's energy."]}}